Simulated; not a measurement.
{"material": "amorphous Ge₂₈As₂₆Sb₁₅Se₃₁", "nominal_atomic_percent": {"As": 26.0, "Ge": 28.0, "Sb": 15.0, "Se": 31.0}, "how_its_cells_were_made": "A learned potential (a NEP) cooled 6 melts of about 100 atoms (starting temperature 1200 K) at 0.7 K/ps, under 0.3 GPa, and another, PET-MAD, annealed them. VASP, in r²SCAN+rVV10 without spin, then relaxed each glass's atoms and volume at 0 K. The melts were cooled under a load, which was chosen to bring six trial glasses near their measured densities. So fast a quench leaves more disorder than a real glass has, and the composition may really crystallise or unmix.", "cell": "Number 3 of 6. One cell's values scatter about the glass's.", "atoms_in_the_cell": {"As": 25, "Ge": 27, "Sb": 15, "Se": 30}, "structure": {"method": "A learned potential's quench, last relaxed in r²SCAN+rVV10 by our DFT code.", "cubic_cell_side_angstrom": 13.873, "positions_angstrom": {"As": [[8.35, 4.34, 11.0], [8.37, 1.41, 2.67], [5.68, 13.56, 5.51], [10.23, 5.01, 12.46], [1.5, 4.73, 8.6], [4.98, 5.55, 9.61], [2.6, 6.4, 5.06], [11.36, 3.35, 1.62], [0.45, 13.07, 13.82], [5.2, 2.53, 8.62], [5.91, 7.78, 6.95], [6.36, 5.05, 2.65], [4.78, 8.58, 12.99], [5.81, 10.84, 3.95], [4.18, 7.7, 8.75], [4.19, 2.38, 10.88], [4.35, 8.08, 5.04], [8.2, 11.55, 2.54], [4.31, 4.7, 5.68], [6.46, 5.39, 6.71], [9.32, 12.12, 4.68], [10.47, 7.45, 12.15], [10.81, 8.65, 1.78], [9.65, 5.05, 1.01], [6.6, 6.86, 13.36]], "Ge": [[4.55, 11.43, 1.94], [2.23, 6.82, 7.47], [6.85, 6.31, 11.0], [10.42, 0.17, 3.69], [12.9, 4.9, 2.78], [9.73, 1.03, 9.72], [3.27, 12.91, 9.23], [4.34, 0.43, 7.46], [10.35, 11.05, 1.52], [9.23, 13.41, 13.15], [3.21, 3.38, 7.47], [11.48, 5.94, 4.51], [7.85, 13.04, 6.48], [0.37, 9.86, 5.83], [10.48, 10.03, 6.28], [7.44, 13.53, 1.14], [4.05, 0.92, 0.18], [13.03, 13.21, 11.47], [7.8, 5.64, 4.62], [0.19, 6.64, 1.34], [0.29, 1.45, 0.82], [2.57, 13.26, 12.75], [3.73, 8.34, 1.36], [7.76, 3.47, 1.33], [10.88, 8.33, 4.27], [9.85, 7.44, 9.76], [2.4, 0.75, 10.75]], "Sb": [[6.32, 2.38, 13.1], [2.83, 10.8, 11.68], [13.41, 9.23, 1.46], [4.65, 3.2, 3.49], [4.03, 10.59, 6.02], [13.01, 7.47, 11.3], [5.96, 8.36, 2.89], [0.3, 1.18, 3.57], [9.34, 11.27, 9.85], [13.17, 3.76, 7.36], [12.61, 3.06, 13.16], [6.88, 2.0, 4.87], [9.7, 4.96, 8.72], [3.16, 4.79, 11.38], [4.87, 4.84, 13.74]], "Se": [[11.09, 0.95, 12.4], [10.19, 11.19, 13.03], [0.19, 1.39, 10.33], [4.9, 11.53, 10.24], [1.29, 11.57, 9.68], [0.14, 5.72, 13.02], [8.69, 1.16, 7.38], [11.1, 12.91, 9.01], [0.75, 3.73, 4.0], [0.13, 8.22, 4.2], [9.74, 4.29, 4.73], [12.44, 6.13, 6.68], [5.79, 10.72, 13.77], [12.52, 11.36, 6.26], [11.94, 1.41, 4.97], [11.17, 9.18, 8.81], [13.57, 9.59, 12.62], [2.37, 1.42, 6.43], [1.89, 11.58, 5.12], [11.93, 4.06, 9.69], [8.44, 7.92, 4.8], [7.51, 11.2, 7.92], [2.41, 2.64, 0.6], [11.82, 12.95, 2.09], [2.46, 10.34, 1.67], [0.93, 8.77, 7.89], [4.14, 13.73, 2.35], [7.59, 8.21, 9.73], [7.97, 13.52, 11.05], [2.55, 6.31, 1.71]]}}, "density": {"method": "The volume that VASP's r²SCAN+rVV10 gave after the learned potential's quench.", "known_error": "It was about 4% under the measured density in 32 chalcogenide glasses and films.", "g_per_cm3": 4.99}, "thermal_conductivity": {"method": "Calculated by the harmonic theory of Allen and Feldman, in r²SCAN+rVV10 without spin, by our plane-wave PAW DFT code. That relaxed the cell's atoms again at its volume, to 0.003 eV/Å, and found its force constants by perturbation theory, at 300 eV and Γ. They were interpolated to 4×4×4 wavevectors, with the long-ranged forces of the Born charges. A mode's diffusivity sums its couplings to the others by the heat flux, and we gave that sum's delta function a Gaussian's standard deviation of 0.44 meV, which is four spacings of the lower half of the modes. The modes have Bose–Einstein statistics, and the structure is frozen at every temperature. Anharmonicity, the long free paths of sound waves, any electrons' heat and a film's interfaces are left out.", "known_error": "It usually reads low, and it failed its check on changes. For about 35 chalcogenide glasses and films at room temperature, it gave a median of about 0.75 of the measured value, and 0.6 to 1.15 for eight in ten. Most bulk selenides read about 0.7, as did Ge₂Sb₂Te₅, the best-measured film, while one laboratory's films and two Te-rich glasses mostly read high. It followed the changes among bulk Ge–Ga–Se glasses, but among like tellurides it did worse than assuming none. Other temperatures are unchecked, and many such glasses soften or crystallise below 600 K.", "at_300_k_w_per_m_k": 0.173, "along_x_y_and_z_at_300_k_w_per_m_k": [0.18, 0.154, 0.187], "by_temperature_w_per_m_k": {"100 K": 0.156, "150 K": 0.166, "200 K": 0.17, "250 K": 0.172, "300 K": 0.173, "400 K": 0.175, "500 K": 0.175, "600 K": 0.176}}, "dielectric_response": {"method": "Perturbation theory in r²SCAN+rVV10 by our DFT code, on one shifted k-point, with the ions' part from the harmonic modes at Γ. One soft mode can dominate that part in a cell.", "known_error": "These weren't checked against measurements, and defect levels in a quenched cell's gap can inflate them. In 99 chalcogenide cells the electronic constant was a median 6% above that of a method in VASP, and the static one 9%. In this cell, the program warned that the k-points may be too few for this response.", "electronic_dielectric_constant": 13.6, "static_dielectric_constant": 23.2, "mean_born_charges_e": {"As": -0.52, "Ge": 1.85, "Sb": 1.72, "Se": -2.09}}, "run_times": ["r²SCAN+rVV10 relaxation, perturbation theory with a field and Allen–Feldman sums in our DFT code (97 atoms): 954 s on 16 vCPUs (AMD EPYC)."]}